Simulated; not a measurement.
{"formula": "HgZnSe2", "space_group": "I-42d", "property": "infrared spectrum", "method": {"name": "r²SCAN+rVV10, from the harmonic vibrations at Γ and the Born charges, with the response to a field in r²SCAN", "program": "dft", "known_error": "In our tests of r²SCAN on 200 measured infrared and Raman lines of 41 crystals, half of the frequencies were within 1.6% and nine in ten within 7%, soft ones worst, but no intensity was compared with a measurement."}, "notes": ["By symmetry, the optical modes are A1 + 3B1, seen in Raman spectra alone; 3B2 + 6E, seen in both Raman and infrared spectra; and 2A2, seen in neither.", "Only a few kinds of bond are examined in naming a mode's motion, so it may also stretch others.", "The lines are at their harmonic, transverse frequencies. Stability away from Γ wasn't calculated. Intensities are areas, averaged over directions and for a mole of the formula as it's written. A relative one has the largest as 100, and is null where symmetry forbids the line. Brackets give the direction of the field that is absorbed. Only the main shares of the kinetic energy are given.", "The values leave out spin–orbit coupling."], "caution": "The crystal's structure or ground state is in some doubt; see the notes after the results.", "values": {"infrared_active_lines": 9, "strongest_line_cm-1": 193, "its_intensity_km_per_mol": 209, "total_intensity_km_per_mol": 773, "highest_polar_longitudinal_frequency_cm-1": 237, "lines": [{"frequency_cm-1": 26, "symmetry": "E (⊥ c)", "relative_intensity": 0, "raman_active": true, "kinetic_energy": "Hg 78%, Se 17%"}, {"frequency_cm-1": 37, "symmetry": "B2 (∥ c)", "relative_intensity": 7, "raman_active": true, "kinetic_energy": "Hg 41%, Zn 32%, Se 27%"}, {"frequency_cm-1": 39, "symmetry": "B1", "relative_intensity": null, "raman_active": true, "kinetic_energy": "Hg 77%"}, {"frequency_cm-1": 65, "symmetry": "E (⊥ c)", "relative_intensity": 11, "raman_active": true, "kinetic_energy": "Zn 45%, Se 31%, Hg 24%"}, {"frequency_cm-1": 128, "symmetry": "E (⊥ c)", "relative_intensity": 37, "raman_active": true, "kinetic_energy": "Hg 34%, Zn 34%, Se 32%"}, {"frequency_cm-1": 150, "symmetry": "B1", "relative_intensity": null, "raman_active": true, "kinetic_energy": "Zn 47%, Se 31%, Hg 23%"}, {"frequency_cm-1": 154, "symmetry": "B2 (∥ c)", "relative_intensity": 75, "raman_active": true, "kinetic_energy": "Se 74%"}, {"frequency_cm-1": 164, "symmetry": "E (⊥ c)", "relative_intensity": 69, "raman_active": true, "kinetic_energy": "Se 75%, Hg 15%"}, {"frequency_cm-1": 169, "symmetry": "A2", "relative_intensity": null, "raman_active": false, "kinetic_energy": "Se 100%"}, {"frequency_cm-1": 173, "symmetry": "A1", "relative_intensity": null, "raman_active": true, "kinetic_energy": "Se 100%"}, {"frequency_cm-1": 190, "symmetry": "A2", "relative_intensity": null, "raman_active": false, "kinetic_energy": "Se 100%", "motion": "stretches Zn–Se"}, {"frequency_cm-1": 193, "symmetry": "E (⊥ c)", "relative_intensity": 100, "raman_active": true, "kinetic_energy": "Zn 54%, Se 45%", "motion": "stretches Zn–Se"}, {"frequency_cm-1": 211, "symmetry": "B1", "relative_intensity": null, "raman_active": true, "kinetic_energy": "Se 57%, Zn 43%", "motion": "stretches Zn–Se"}, {"frequency_cm-1": 214, "symmetry": "E (⊥ c)", "relative_intensity": 31, "raman_active": true, "kinetic_energy": "Se 63%, Zn 37%", "motion": "stretches Zn–Se"}, {"frequency_cm-1": 222, "symmetry": "B2 (∥ c)", "relative_intensity": 40, "raman_active": true, "kinetic_energy": "Se 61%, Zn 39%", "motion": "stretches Zn–Se"}]}, "structure": {"cell": {"a": 5.914, "c": 11.631}, "sites": [["Hg", "4a", 0, 0, 0], ["Zn", "4b", 0, 0, 0.5], ["Se", "8d", 0.2815, 0.25, 0.125]], "relaxed_in": "r²SCAN+rVV10", "starting_structure": "a calculated one from the Alexandria database"}, "ground_state": {"method": "r²SCAN+rVV10", "program": "dft", "energy_above_hull_meV_per_atom": 17, "magnetic_order": "none"}, "notes_on_the_results": {"notes": ["The Born charges, as means over directions and each element's atoms, are 2.78 for Hg, 2.15 for Zn and −2.47 for Se.", "The remaining notes are on the crystal's structure and ground state.", "Only estimates put some other structures of this formula higher, so one may still be lower. They rest partly on a stored DFT result in the DFT code's r²SCAN, shifted by a fit to the scale of the DFT code's r²SCAN+rVV10, and partly on a structure that a learned potential relaxed, and DFT didn't.", "In r²SCAN+rVV10, a gap as narrow as this crystal's is often half the real one, or less."]}, "run_times": {"this_property": ["r²SCAN+rVV10 finite-difference Γ-point phonons with their ground state (8 atoms, 200 k-points): 62 s on 16 vCPUs (AMD EPYC).", "r²SCAN DFPT permittivity and Born charges with their ground state (8 atoms, 200 k-points, further k-points of its own for the field's response): 44 s on 16 vCPUs (AMD EPYC).", "Together these used 28 vCPU-minutes."]}}